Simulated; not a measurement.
{"material": "amorphous SiO₂/largely crystalline HfO₂ with an oxide layer of 50% Al and 50% W", "family": "dipole layers between amorphous silica and largely crystalline hafnia", "design": {"dopant": "Al", "codopant": "W", "share": 50}, "added_cations_1e14_per_cm2": {"Al": 3.63, "W": 3.63}, "method": "Learned potentials made this structure. NEP89 quenched the two films, and PET-MAD relaxed them, and then, with every mass set to 25 u, melted the middle of the stack at 5000 K, held it at 3200 K for 4.5 ps, cooled it to 1400 K in 9 ps and then to 100 K, and relaxed it. r²SCAN at 500 eV (PAW, Γ point, dipole correction) then relaxed it for up to 12 steps, towards 0.12 eV/Å. Atoms tagged 0 stayed where the potentials put them, and those tagged 2 moved as one body. The undoped stacks' and crystalline oxides' values were calculated beforehand in the DFT code, with the same PAW files. A threshold shift is the vacuum step of a blank, which is the same stack with a layer of HfO₂, less this stack's.", "check_against_measurements": "This method missed its check: for six elements, differences between mean shifts were 0.32 V off, where 0.25 was allowed and predicting no change gives 0.44. That supports a large change's direction, and not its size. The other quantities are unchecked. Measured with Al alone, in other stacks: +40 mV for each 10¹⁴/cm² (Suarez-Segovia et al., IEEE Electron Device Letters), and +0.12 V for 0.56 nm of its oxide (Zheng et al., IEEE Transactions on Electron Devices, 2022). No measured shift was compared for W.", "limits": "There is no silicon channel, gate metal or fixed charge, and the layer was put at the interface by hand. The potentials have no explicit long-range electrostatics. PET-MAD's energies favour large dipoles more than r²SCAN's do, so it probably exaggerates differences between layers. The slab's free faces can set its gap. The melt's height is fixed by an assumed volume for each oxide, which the added thickness mostly repeats.", "note": "This is one small glass. Its step scatters from glass to glass by 0.6 to 1.2 V, depending on the layer, so only the mean of many is a prediction. A state's shares are as the DFT code divides it among the atoms, and another division would give other shares.", "zero_of_the_shifts": "The blank only adds HfO₂ to HfO₂, which should shift nothing, yet its vacuum step lies 0.26 ± 0.05 V from that of the stack with no layer, for an unknown cause. So the zero of these shifts is unsure by about that much, and those from the blank were mostly more negative than the measured ones.", "threshold_shift_of_all_cells_V": {"mean": 0.095, "standard_error": 0.073, "cells": 124, "mean_from_the_stack_with_no_layer": 0.362}, "r2SCAN": {"vacuum_step_hafnia_less_silica_eV": -2.117, "slab_gap_eV": 2.612, "highest_filled_state_shares": {"O": 0.95, "Si": 0.03, "Hf": 0.0, "Al": 0.01, "W": 0.0}, "lowest_empty_state_shares": {"O": 0.38, "Si": 0.0, "Hf": 0.05, "Al": 0.0, "W": 0.57}, "threshold_shift_V": 0.572, "largest_force_left_eV_per_angstrom": 0.079, "dopants": {"Al": {"effective_coordination_number": 4.27, "oxygen_bond_angstrom": 1.782, "share_of_its_oxygens_on_Si": 0.43, "share_of_its_oxygens_on_Hf": 0.5}, "W": {"effective_coordination_number": 4.42, "oxygen_bond_angstrom": 1.841, "share_of_its_oxygens_on_Si": 0.17, "share_of_its_oxygens_on_Hf": 0.61}}, "Si_O_Si_bridges": 43, "oxygens_on_one_Si": 10, "O_O_bonds": 0}, "structure_from_the_learned_potentials": {"cell_angstrom": [10.5, 10.5, 30.0], "elements": "O Si Si Si O O O Si O O O O O O O Si O O Si Si O O Si O O Si O O Si O Si O Si O Si O O O Si O O O O O Si Si O O O Si O O O O Si O O Si O O O O O Si O Si O Si Si Si O O O O O Hf O Hf O O Hf Hf Hf Hf Hf O O O Hf O O O O Hf O Hf O O O O O O O O O O O O O Hf O Hf Hf O Hf Hf O O O O Hf Hf O O O Hf O O Hf O Hf Hf Hf O O O Hf O O O O Hf O O Al O O W O O O O O W W O O Al Al W O O O O O O Al O O O", "tags": "11101010011010101100010010001110100001111110111101101010100001010011101011112111111121212122222122121222122212212221111121112221112222112212212111111111111111111111111111", "positions_angstrom": [[5.274, 9.231, 15.336], [7.308, 8.682, 10.558], [4.766, 7.562, 11.722], [6.634, 8.382, 7.649], [4.534, 1.234, 13.976], [3.826, 2.789, 8.964], [0.93, 9.0, 12.126], [9.465, 2.589, 8.417], [0.504, 2.255, 7.953], [7.246, 5.011, 14.449], [0.684, 6.937, 10.759], [0.215, 10.23, 7.91], [5.156, 6.593, 10.463], [9.564, 5.928, 6.229], [8.218, 9.781, 11.34], [0.152, 10.073, 6.275], [8.611, 3.595, 12.508], [5.186, 1.599, 11.253], [8.408, 1.641, 5.98], [4.251, 2.934, 7.424], [5.741, 6.997, 7.651], [6.554, 7.034, 15.931], [5.97, 5.375, 7.572], [7.142, 5.053, 6.508], [6.884, 5.212, 11.746], [5.689, 0.572, 6.242], [8.088, 7.968, 7.106], [10.138, 7.206, 8.54], [1.371, 1.816, 11.516], [3.183, 7.786, 11.43], [5.847, 5.158, 10.506], [8.391, 1.663, 7.615], [4.158, 2.676, 10.566], [6.766, 9.087, 9.091], [2.854, 0.858, 6.288], [1.548, 0.157, 5.616], [4.211, 0.313, 5.572], [1.158, 0.927, 10.146], [9.765, 6.667, 10.048], [6.062, 3.148, 13.198], [4.695, 4.136, 10.924], [9.622, 2.563, 16.316], [0.455, 3.135, 11.627], [4.683, 4.481, 7.125], [1.64, 7.563, 11.879], [6.882, 5.419, 15.997], [5.045, 7.139, 13.256], [9.119, 2.543, 10.001], [3.076, 2.492, 6.363], [5.591, 1.64, 12.865], [9.504, 5.109, 10.45], [6.43, 4.784, 9.008], [8.342, 7.41, 10.434], [9.149, 4.119, 8.02], [7.204, 4.244, 13.012], [2.651, 0.53, 7.898], [5.933, 8.701, 11.46], [9.586, 7.378, 7.006], [9.504, 0.503, 5.581], [8.792, 3.213, 5.581], [6.974, 1.133, 5.391], [2.832, 2.431, 11.407], [6.045, 9.573, 6.736], [7.909, 10.017, 12.904], [5.433, 1.809, 7.279], [8.686, 4.574, 6.526], [9.283, 10.397, 13.751], [1.524, 9.9, 13.316], [9.509, 3.65, 11.153], [1.196, 0.878, 8.532], [7.536, 8.676, 13.769], [10.424, 8.464, 6.109], [4.9, 2.836, 20.928], [6.616, 5.774, 19.038], [1.229, 0.213, 20.998], [10.178, 9.566, 20.503], [10.173, 1.39, 22.794], [3.089, 4.256, 20.434], [3.853, 3.477, 18.627], [8.559, 2.665, 21.007], [1.032, 6.547, 15.115], [10.32, 4.208, 20.454], [6.204, 9.434, 17.173], [4.982, 6.92, 19.233], [6.673, 5.169, 24.182], [3.217, 6.084, 18.676], [4.924, 9.121, 24.546], [1.443, 3.006, 20.894], [4.925, 7.753, 23.076], [8.351, 8.008, 20.953], [3.169, 3.918, 22.596], [6.673, 6.637, 22.788], [10.176, 3.918, 22.599], [10.173, 5.167, 24.185], [3.171, 1.389, 22.791], [6.7, 9.44, 20.53], [4.92, 3.872, 24.547], [1.426, 9.118, 24.548], [6.95, 8.262, 18.787], [10.172, 6.637, 22.792], [5.048, 0.114, 20.609], [1.425, 3.871, 24.559], [1.422, 1.06, 24.609], [8.423, 1.064, 24.608], [2.819, 10.224, 16.226], [8.419, 6.316, 24.606], [6.68, 3.916, 22.599], [4.924, 1.062, 24.601], [5.054, 8.044, 20.872], [4.924, 2.503, 23.075], [6.68, 9.166, 22.593], [5.068, 1.632, 19.228], [1.422, 7.752, 23.073], [1.422, 6.314, 24.606], [8.424, 7.754, 23.074], [1.318, 7.063, 18.968], [9.847, 0.613, 19.008], [1.435, 5.486, 20.432], [8.39, 0.16, 20.9], [1.499, 8.127, 20.822], [10.173, 10.414, 24.179], [2.841, 9.844, 20.565], [2.719, 5.518, 15.789], [6.844, 2.835, 19.121], [3.175, 6.638, 22.792], [6.675, 10.418, 24.178], [10.175, 9.167, 22.592], [10.255, 9.946, 16.744], [6.563, 4.316, 20.516], [10.013, 8.152, 19.043], [1.422, 2.505, 23.082], [8.425, 2.507, 23.08], [3.172, 10.414, 24.178], [8.428, 3.872, 24.557], [4.806, 5.376, 20.711], [4.521, 8.621, 18.103], [3.172, 5.166, 24.183], [6.677, 1.388, 22.788], [8.465, 5.252, 20.685], [4.925, 6.314, 24.609], [8.426, 9.121, 24.549], [8.457, 6.754, 19.291], [3.172, 9.166, 22.591], [9.571, 7.584, 15.268], [6.07, 7.901, 14.428], [3.204, 0.8, 19.126], [10.407, 5.003, 15.464], [3.552, 4.295, 16.852], [1.32, 3.981, 17.44], [6.891, 0.711, 13.074], [5.368, 4.792, 16.544], [3.064, 9.586, 13.548], [7.849, 9.873, 16.173], [9.34, 9.341, 15.295], [8.442, 1.582, 19.495], [8.149, 5.026, 16.955], [5.046, 0.552, 17.398], [3.502, 10.124, 17.825], [1.379, 9.289, 16.653], [10.042, 4.056, 17.014], [0.883, 9.288, 14.74], [1.325, 7.526, 16.859], [1.218, 0.934, 12.867], [1.54, 6.697, 13.248], [3.44, 2.876, 15.961], [9.5, 3.143, 18.843], [3.972, 10.336, 14.802], [7.027, 0.404, 18.879], [2.055, 9.172, 18.569], [10.144, 5.658, 18.688]]}, "structure_after_r2SCAN": {"cell_angstrom": [10.5, 10.5, 30.0], "elements": "O Si Si Si O O O Si O O O O O O O Si O O Si Si O O Si O O Si O O Si O Si O Si O Si O O O Si O O O O O Si Si O O O Si O O O O Si O O Si O O O O O Si O Si O Si Si Si O O O O O Hf O Hf O O Hf Hf Hf Hf Hf O O O Hf O O O O Hf O Hf O O O O O O O O O O O O O Hf O Hf Hf O Hf Hf O O O O Hf Hf O O O Hf O O Hf O Hf Hf Hf O O O Hf O O O O Hf O O Al O O W O O O O O W W O O Al Al W O O O O O O Al O O O", "tags": "11101010011010101100010010001110100001111110111101101010100001010011101011112111111121212122222122121222122212212221111121112221112222112212212111111111111111111111111111", "positions_angstrom": [[5.509, 9.609, 15.231], [7.416, 8.775, 10.527], [4.947, 7.732, 11.714], [6.634, 8.382, 7.649], [4.64, 1.453, 13.73], [3.826, 2.789, 8.964], [1.179, 9.14, 11.913], [9.465, 2.589, 8.417], [0.504, 2.255, 7.953], [7.469, 5.295, 14.306], [0.806, 6.99, 10.687], [0.215, 10.23, 7.91], [5.456, 6.78, 10.486], [9.564, 5.928, 6.229], [8.357, 9.93, 11.197], [0.152, 10.073, 6.275], [8.798, 3.681, 12.522], [5.465, 1.962, 11.136], [8.408, 1.641, 5.98], [4.251, 2.934, 7.424], [5.741, 6.997, 7.651], [6.748, 7.282, 15.824], [5.97, 5.375, 7.572], [7.142, 5.053, 6.508], [7.011, 5.181, 11.636], [5.689, 0.572, 6.242], [8.088, 7.968, 7.106], [10.138, 7.206, 8.54], [1.512, 1.891, 11.465], [3.374, 7.832, 11.305], [5.903, 5.254, 10.484], [8.391, 1.663, 7.615], [4.244, 2.86, 10.526], [6.766, 9.087, 9.091], [2.854, 0.858, 6.288], [1.548, 0.157, 5.616], [4.211, 0.313, 5.572], [1.227, 0.97, 10.142], [9.842, 6.72, 10.056], [6.258, 3.323, 13.295], [4.597, 4.397, 10.858], [10.049, 3.01, 16.131], [0.609, 3.214, 11.549], [4.683, 4.481, 7.125], [1.819, 7.661, 11.719], [7.051, 5.685, 15.839], [5.227, 7.362, 13.261], [9.171, 2.583, 10.019], [3.076, 2.492, 6.363], [5.797, 1.883, 12.746], [9.604, 5.167, 10.449], [6.43, 4.784, 9.008], [8.45, 7.495, 10.499], [9.149, 4.119, 8.02], [7.404, 4.379, 12.976], [2.651, 0.53, 7.898], [6.074, 8.916, 11.483], [9.586, 7.378, 7.006], [9.504, 0.503, 5.581], [8.792, 3.213, 5.581], [6.974, 1.133, 5.391], [3.0, 2.434, 11.404], [6.045, 9.573, 6.736], [8.083, 10.226, 12.752], [5.433, 1.809, 7.279], [8.686, 4.574, 6.526], [9.489, 10.64, 13.538], [1.759, 9.986, 13.141], [9.636, 3.702, 11.127], [1.196, 0.878, 8.532], [7.746, 8.942, 13.709], [10.424, 8.464, 6.109], [5.103, 3.67, 20.703], [6.852, 6.535, 18.791], [1.381, 1.073, 20.697], [10.347, 10.394, 20.266], [10.36, 2.309, 22.581], [3.289, 5.152, 20.218], [3.988, 4.199, 18.446], [8.682, 3.56, 20.788], [1.227, 7.062, 14.987], [10.504, 5.032, 20.244], [6.346, 10.223, 17.015], [5.208, 7.699, 19.06], [6.86, 6.088, 23.97], [3.41, 6.872, 18.678], [5.112, 10.04, 24.334], [1.65, 3.873, 20.691], [5.112, 8.672, 22.864], [8.546, 8.916, 20.74], [3.356, 4.837, 22.384], [6.86, 7.555, 22.575], [10.364, 4.837, 22.387], [10.36, 6.086, 23.972], [3.358, 2.308, 22.578], [6.842, 10.27, 20.327], [5.107, 4.79, 24.334], [1.613, 10.036, 24.336], [7.111, 9.046, 18.601], [10.359, 7.556, 22.579], [5.176, 0.94, 20.418], [1.612, 4.789, 24.346], [1.609, 1.979, 24.396], [8.61, 1.983, 24.395], [3.02, 10.69, 15.944], [8.606, 7.234, 24.393], [6.867, 4.835, 22.386], [5.111, 1.981, 24.388], [5.271, 8.867, 20.678], [5.111, 3.422, 22.863], [6.868, 10.085, 22.381], [5.203, 2.422, 19.024], [1.61, 8.671, 22.861], [1.609, 7.233, 24.394], [8.611, 8.673, 22.862], [1.486, 7.798, 18.824], [9.876, 1.307, 18.696], [1.583, 6.334, 20.326], [8.554, 1.063, 20.741], [1.664, 8.997, 20.632], [10.36, 11.333, 23.967], [2.991, 10.666, 20.317], [2.943, 6.039, 15.584], [7.03, 3.592, 18.881], [3.362, 7.557, 22.579], [6.862, 11.336, 23.966], [10.362, 10.085, 22.38], [10.559, 10.547, 16.399], [6.804, 5.105, 20.287], [10.207, 8.942, 18.847], [1.609, 3.424, 22.87], [8.612, 3.426, 22.868], [3.359, 11.332, 23.966], [8.615, 4.791, 24.345], [5.072, 6.189, 20.528], [4.694, 9.433, 17.98], [3.359, 6.085, 23.97], [6.864, 2.307, 22.576], [8.657, 6.123, 20.531], [5.112, 7.233, 24.396], [8.614, 10.039, 24.337], [8.658, 7.577, 19.129], [3.359, 10.084, 22.379], [9.696, 8.002, 15.382], [6.275, 8.19, 14.386], [3.357, 1.574, 18.848], [10.583, 5.504, 15.271], [3.662, 4.734, 16.598], [1.544, 4.661, 17.325], [7.075, 0.924, 12.943], [5.535, 5.049, 16.315], [3.3, 9.66, 13.383], [8.067, 10.351, 16.045], [9.519, 9.746, 15.17], [8.582, 2.367, 19.31], [8.34, 5.246, 16.757], [5.193, 1.329, 17.139], [3.646, 10.895, 17.563], [1.622, 9.766, 16.475], [10.245, 4.551, 16.798], [1.098, 9.349, 14.544], [1.589, 8.03, 16.766], [1.406, 1.026, 12.833], [1.704, 6.889, 13.13], [3.441, 3.303, 15.744], [9.733, 3.847, 18.676], [4.157, 10.566, 14.563], [7.146, 1.179, 18.7], [2.211, 9.923, 18.319], [10.306, 6.431, 18.533]]}, "run_times": ["melt and quench of 2 cells with the learned potential PET-MAD, 64 runs (170 atoms): 2,884 to 5,459 s each on 4 vCPUs (AMD EPYC).", "r²SCAN relaxation, 127 runs (170 atoms): 126 to 1,342 s each on 16 vCPUs (AMD EPYC, Intel Xeon).", "HSE06 single point, 4 runs (170 atoms): 478 to 1,537 s each on 16 vCPUs (AMD EPYC, Intel Xeon)."]}